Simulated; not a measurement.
{"formula": "Eu2LuNbO6", "space_group": "P2_1/c", "property": "magnetic ordering temperature, exchange couplings and magnons", "method": {"name": "r²SCAN+U (U = 5.4 eV on Eu) linear response, with a classical Monte Carlo", "program": "The DFT code and UppASD 6.0.2", "known_error": "It gave 0.5 to 2.9 times the measured one, and came within a quarter for none."}, "notes": ["The spins are turned slightly, with all the electrons free to relax, and the energy is mapped on E = −Σ J e·e over pairs of unit vectors, so a positive J favours parallel spins.", "The magnons are from linear spin-wave theory without anisotropy.", "The Curie–Weiss temperature is much rougher than an ordering temperature, and can have the wrong sign where couplings compete.", "A coupling's neighbours are the number of such pairs that an atom of its first site has, on average.", "With the same couplings, quantum spins S would have mean-field and Curie–Weiss temperatures (S + 1)/S times as large as these classical ones.", "The model leaves out the spins' dipolar energy, which matters where they order at a few kelvin.", "With a U the couplings and magnons may still be too strong. Classical spins order too low, which can hide that in the temperature.", "The remaining notes are on the crystal's structure and ground state.", "r²SCAN can make the volume of a compound of divalent Eu 5% too small.", "r²SCAN puts europium's filled 4f states too high, so the real gap may be much wider than r²SCAN's.", "r²SCAN can choose the wrong magnetic order, or give one to a crystal that really has none."], "caution": "The crystal's structure or ground state is in some doubt; see the notes after the results.", "values": {"neel_temperature_K": 5.7, "mean_field_temperature_K": 6.7, "curie_weiss_temperature_K": 1.1, "model_keeps_the_order": true, "magnon_bandwidth_meV": 0.63, "fastest_magnon_speed_km_per_s": 0.16, "mean_spins_with_what_they_induce_μB": {"Eu": 7.0}, "chief_couplings": [{"pair": "Eu–Eu", "distance_Å": 3.98, "neighbours": 2, "spins": "opposed", "J_meV": -0.13}, {"pair": "Eu–Eu", "distance_Å": 4.11, "neighbours": 1, "spins": "opposed", "J_meV": -0.15}, {"pair": "Eu–Eu", "distance_Å": 4.11, "neighbours": 1, "spins": "opposed", "J_meV": -0.02}, {"pair": "Eu–Eu", "distance_Å": 4.19, "neighbours": 2, "spins": "opposed", "J_meV": -0.05}, {"pair": "Eu–Eu", "distance_Å": 5.5, "neighbours": 2, "spins": "parallel", "J_meV": 0.09}, {"pair": "Eu–Eu", "distance_Å": 5.71, "neighbours": 2, "spins": "parallel", "J_meV": 0.12}, {"pair": "Eu–Eu", "distance_Å": 6.06, "neighbours": 4, "spins": "parallel", "J_meV": 0.07}, {"pair": "Eu–Eu", "distance_Å": 6.67, "neighbours": 1, "spins": "opposed", "J_meV": -0.1}, {"pair": "Eu–Eu", "distance_Å": 6.67, "neighbours": 1, "spins": "opposed", "J_meV": -0.07}]}, "structure": {"cell": {"a": 5.713, "b": 5.836, "c": 9.921, "beta": 124.94}, "sites": [["Eu", "4e", 0.2625, 0.0472, 0.7499], ["Lu", "2a", 0, 0, 0], ["Nb", "2d", 0.5, 0, 0.5], ["O", "4e", 0.171, 0.0266, 0.2619], ["O", "4e", 0.2653, 0.6979, 0.0464], ["O", "4e", 0.3554, 0.2199, 0.0505]], "relaxed_in": "r²SCAN", "starting_structure": "a guess, made by putting other elements into another crystal's structure, and relaxing or resizing it with learned potentials"}, "ground_state": {"method": "r²SCAN", "program": "dft", "energy_above_hull_meV_per_atom": 0, "magnetic_order": "antiferromagnetic"}, "notes_on_the_results": {"notes": ["Europium's couplings are weak, so they can be sensitive to the PAW data, to the U, and to the orbitals on which that acts, which here are orthogonalised pseudo-atomic ones.", "In this calculation it is an insulator.", "All of one atom's couplings add up to: Eu +1.74 meV. In such a sum each counts as positive where it favours this order. The model fades them out between 7 and 14 Å, and each sum is of the faded ones, though the chief couplings are given whole. Couplings that aren't listed change these sums markedly. In the model, parallel spins lie 0.72 meV per spin above this order, with the structure held.", "In the model this order is stable against every small turn, so no spiral, canting or other order lies lower.", "The response is on a k-mesh of 80 points, with a smearing of 0.05 eV.", "The remaining notes are on the crystal's structure and ground state.", "Going by its formulas, the lowest mixture of competing phases holds more trivalent Eu than the crystal does. r²SCAN binds that ion too weakly, and so puts the crystal too low against that mixture."]}, "run_times": {"this_property": ["r²SCAN+U single point (20 atoms, 60 k-points, spin-polarised, light settings): 28 s on 16 vCPUs (Intel Xeon).", "r²SCAN+U single point with exchange couplings (20 atoms, 80 k-points, spin-polarised): 9.5 min on 16 vCPUs (Intel Xeon).", "UppASD, classical Heisenberg Monte Carlo temperature scan with the model's ground state and spin waves (4 spins and 336 couplings per cell, supercells of some thousands of spins): 2.3 min on 2 vCPUs (AMD EPYC).", "Together these used 2.7 vCPU-hours."]}}